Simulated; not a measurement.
{"formula": "Sr2EuCu2RuO8", "space_group": "P4/mmm", "property": "magnetic ground state among collinear orders", "method": {"name": "r²SCAN", "program": "dft", "known_error": "On compounds whose moments are Eu's in our tests, it told rightly whether a magnet has a net moment or is an antiferromagnet in 40 of 65, gave a net moment to 25 of the 51 antiferromagnets, and gave moments to all 6 that have no magnetic order. Its competing phases and elements may have used one too. Put on one zero, their energies agreed within 0.13 meV per atom in nine of ten, but about one magnetic run in fifty ended in another state."}, "notes": ["The moments are spins alone, and a site's is that within a sphere whose radius is about 0.4 of its atom's shortest bond. That holds only a third to three quarters of a 4d or 5d ion's spin.", "A label such as O2 counts that element's sites, in the structure's order.", "r²SCAN can make the volume of a compound of divalent Eu 5% too small. It also binds trivalent Eu too weakly, by about 0.6 eV for each Eu atom beyond its usual error, in our test against measurement. r²SCAN binds monovalent Cu in oxides too weakly against divalent Cu and the metal, by about 0.1 eV for each Cu atom in our test against measurement. So it makes Cu₂O unstable against CuO and Cu, though the real one is stable.", "r²SCAN can give a metal moments that are too large, or that the real one lacks, and can choose the wrong order."], "caution": "Some of these results are doubtful; see the notes after them.", "structure": {"cell": {"a": 3.849, "c": 11.538}, "sites": [["Sr", "2g", 0, 0, 0.3073], ["Eu", "1a", 0, 0, 0], ["Cu", "2h", 0.5, 0.5, 0.1419], ["Ru", "1d", 0.5, 0.5, 0.5], ["O", "2e", 0, 0.5, 0.5], ["O", "2h", 0.5, 0.5, 0.3322], ["O", "4i", 0, 0.5, 0.1304]], "relaxed_in": "r²SCAN", "starting_structure": "a calculated one from the Open Quantum Materials Database"}, "values": {"magnetic_order": "antiferromagnetic", "kind_of_order_is_decided_in_this_method": true, "net_moment_μB_per_formula_unit": 0.0, "site_moments_μB": {"Eu": [6.05, -6.05], "Cu": [0.5, -0.5], "Ru": [1.4, -1.4], "O2": [0.15, -0.15]}, "list_of_orders": [{"order": "the ground state's order (spins opposed in all of the Cu–Cu pairs at 3.29 Å, all at 3.86 Å, all of the Ru–Ru pairs at 3.86 Å, none of the Cu–Ru pairs at 4.08 Å and half of the Cu–Eu pairs at 3.19 Å)", "energy_meV_per_magnetic_atom": -82}, {"order": "spins opposed in all of the Cu–Cu pairs at 3.29 Å, all at 3.86 Å, all of the Ru–Ru pairs at 3.86 Å, all of the Cu–Ru pairs at 4.08 Å and half of the Cu–Eu pairs at 3.19 Å", "energy_meV_per_magnetic_atom": -81}, {"order": "spins opposed in none of the Cu–Cu pairs at 3.29 Å, all at 3.86 Å, all of the Ru–Ru pairs at 3.86 Å, none of the Cu–Ru pairs at 4.08 Å and half of the Cu–Eu pairs at 3.19 Å", "energy_meV_per_magnetic_atom": -76}, {"order": "parallel spins (0.1 μB on Cu)", "energy_meV_per_magnetic_atom": 0}, {"order": "Eu opposed to Ru (spins opposed in none of the Cu–Cu pairs at 3.29 Å, none at 3.86 Å, none of the Ru–Ru pairs at 3.86 Å, none of the Cu–Ru pairs at 4.08 Å and all of the Cu–Eu pairs at 3.19 Å) (0.2 μB on Cu)", "energy_meV_per_magnetic_atom": 1.7}, {"order": "Eu opposed to Ru (spins opposed in all of the Cu–Cu pairs at 3.29 Å, none at 3.86 Å, none of the Ru–Ru pairs at 3.86 Å, half of the Cu–Ru pairs at 4.08 Å and half of the Cu–Eu pairs at 3.19 Å) (0.2 μB on Cu)", "energy_meV_per_magnetic_atom": 4.8}, {"order": "Eu opposed to Ru (spins opposed in none of the Cu–Cu pairs at 3.29 Å, none at 3.86 Å, none of the Ru–Ru pairs at 3.86 Å, all of the Cu–Ru pairs at 4.08 Å and none of the Cu–Eu pairs at 3.19 Å) (0.2 μB on Cu)", "energy_meV_per_magnetic_atom": 10.2}]}, "ground_state": {"method": "r²SCAN", "program": "dft", "energy_above_hull_meV_per_atom": 5}, "notes_on_the_results": {"notes": ["By their coarse meshes of k-points, the list's energies can be several meV off.", "Its Eu has a moment of about 6 μB, which marks it as trivalent, or nearly so. The real trivalent ion has no moment in its ground state, since its orbital moment, which is left out here, cancels its spin. r²SCAN also puts its one empty majority-spin 4f level at or just above the Fermi level, which closes any real gap or makes it far too narrow.", "Ru spins are opposed in all of the Ru–Ru pairs at 3.85 Å and in none at 5.44 Å. Eu spins are opposed in all of the Eu–Eu pairs at 3.85 Å and in none at 5.44 Å. The spins form (111) layers 1.3 Å apart, two up and two down. The pairs of Cu and Ru spins that O bridges at over 140° are Cu–O–Cu at 3.85 Å (172°), all opposed; Ru–O–Ru at 3.85 Å (180°), all opposed; and Cu–O–Ru at 4.13 Å (180°), all parallel.", "This is the lowest state found from 14 collinear starts. The list's distances and energies, per Eu or Ru atom, are from rougher runs with fewer k-points, on the structure relaxed from parallel spins. With the two compared states relaxed and with the full k-points, this state lies 103 meV per Eu or Ru atom below parallel spins. The list leaves out further states, from −75 up.", "r²SCAN puts europium's filled 4f states too high, which often closes a gap. In that functional the crystal's electrons nearly fill whole bands, so the real one may well be a semiconductor.", "The ground state leaves out spin–orbit coupling, which is strong on Ru, and can change or remove the moments, and with them the order and any gap."]}}